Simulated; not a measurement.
{"formula": "C19H14N2O3", "space_group": "P-1", "property": "refractive index and optical absorption", "method": {"name": "r²SCAN+rVV10 by independent particles, moved to HSE06's gap, without excitons, local fields, phonons or spin–orbit coupling", "program": "dft", "known_error": "In our tests on three crystals of molecules or rare-gas atoms the refractive index was 6 to 9% too high, partly because their relaxed cells are denser than the measured ones."}, "notes": ["Local fields, which are strong in a molecule or a molecular ion, would lower the index most along its bonds, and can halve the birefringence, though they hardly changed a carbonate's.", "The onsets rest on HSE06's gap, which is too narrow in such crystals, and leave out excitons, which lower a real edge and so take back much of that error, or reverse it. In our two tests, that gap lay 0.3 and 0.4 eV above the measured edge of absorption.", "Coordinates of k are in the reciprocal axes of the conventional cell.", "The remaining notes are on the crystal's structure and ground state.", "In a crystal of molecules, the gap in r²SCAN+rVV10 was typically 35 to 45% narrower than by G₀W₀ in our tests."], "values": {"refractive_index_at_long_wavelengths": 1.85, "electronic_permittivity": 3.42, "refractive_index_at_589_nm": 1.92, "refractive_index_at_589_nm_by_polarisation": {"at 30° from b": 1.64, "at 36° from a": 2.02, "at 23° from c": 2.07}, "birefringence_at_long_wavelengths": 0.375, "birefringence_at_589_nm": 0.429, "abbe_number": 15, "onset_of_direct_absorption_at_1_per_μm_eV": 3.74, "onset_above_band_gap_eV": 0.03, "onset_of_direct_absorption_at_10_per_μm_eV": 3.8, "direct_absorption_at_589_nm_per_μm": 0, "efficiency_of_an_ideal_solar_cell_0.5_μm_thick_by_direct_absorption_percent": 0.4}, "structure": {"cell": {"a": 5.555, "b": 11.186, "c": 11.637, "alpha": 100.14, "beta": 96.72, "gamma": 95.17}, "sites": [["C", "2i", -0.0106, 0.2006, 0.41], ["C", "2i", 0.0644, 0.8008, 0.7101], ["C", "2i", 0.0688, 0.3939, 0.851], ["C", "2i", 0.0757, 0.1406, 0.2107], ["C", "2i", 0.1854, 0.1427, 0.4483], ["C", "2i", 0.2148, 0.4632, 0.7782], ["C", "2i", 0.2698, 0.0817, 0.2511], ["C", "2i", 0.2615, 0.5231, 0.6036], ["C", "2i", 0.297, 0.7544, 0.0502], ["C", "2i", 0.294, 0.1289, 0.7969], ["C", "2i", 0.3196, 0.7395, 0.1681], ["C", "2i", 0.3266, 0.0829, 0.3709], ["C", "2i", 0.3196, 0.1155, 0.9133], ["C", "2i", 0.4174, 0.4155, 0.2356], ["C", "2i", 0.4413, 0.5232, 0.8309], ["C", "2i", 0.4346, 0.2129, 0.6301], ["C", "2i", 0.4754, 0.8254, 0.0109], ["C", "2i", 0.4909, 0.5855, 0.6486], ["C", "2i", 0.4704, 0.2007, 0.7543], ["H", "2i", 0.0343, 0.1416, 0.1176], ["H", "2i", 0.117, 0.7538, 0.5268], ["H", "2i", 0.1397, 0.7075, -0.009], ["H", "2i", 0.1823, 0.6579, 0.2951], ["H", "2i", 0.2157, 0.7546, 0.7409], ["H", "2i", 0.1353, 0.084, 0.737], ["H", "2i", 0.187, 0.523, 0.513], ["H", "2i", 0.1807, 0.0598, 0.9444], ["H", "2i", 0.2389, 0.3697, 0.1968], ["H", "2i", 0.3783, 0.0344, 0.1899], ["H", "2i", 0.4087, 0.3662, 0.4067], ["H", "2i", 0.4808, 0.0399, 0.4039], ["H", "2i", 0.4545, 0.8339, 0.919], ["H", "2i", 0.5075, 0.5209, 0.9213], ["O", "2i", 0.1441, 0.3942, 0.9541], ["O", "2i", 0.2334, 0.1412, 0.5685], ["O", "2i", 0.4355, 0.7222, 0.4166], ["N", "2i", 0.1245, 0.4622, 0.6659], ["N", "2i", 0.1451, 0.6681, 0.2095]], "relaxed_in": "r²SCAN+rVV10", "starting_structure": "a measured one from the Crystallography Open Database"}, "ground_state": {"method": "r²SCAN+rVV10", "program": "dft", "energy_above_hull_meV_per_atom": 209, "magnetic_order": "none"}, "notes_on_the_results": {"notes": ["Every transition is moved up by 0.72 eV, which makes the least direct gap 3.71 eV, as in HSE06. That is also its band gap.", "The transition across r²SCAN+rVV10's least direct gap, at the zone-boundary point k = (−0.5, 0.5, 0.5), is forbidden or nearly so: its Kane energy 2|p|²/m is under 0.01 eV. The first transition at that point whose mean Kane energy is 1 eV or more lies 0.14 eV higher. But absorption is strong just above that gap, so the transition across the least direct gap doesn't describe the edge.", "Some polarisation reaches 1 per μm at 3.72 eV, and at 4.32 eV all of them do, a spread of 0.60 eV. The first polarisation lies at 21° from a and the last at 33° from a, 45° apart.", "Up to 11 eV, the mean ε₂, smoothed by 0.1 eV, has 5 peaks, of which the lowest in energy and the most prominent are 3.1 at 3.9 eV, 3.0 at 5.1 eV, 5.3 at 6.0 eV and 0.99 at 9.0 eV.", "The remaining notes are on the crystal's structure and ground state.", "Its volume ends 7% smaller than in the measured structure from which it began. The calculation leaves out thermal and zero-point expansion."]}, "run_times": {"this_property": ["HSE06 single point with band energies (76 atoms, 16 k-points, bands at 5 k-points): 59 s on 32 vCPUs (Intel Xeon).", "r²SCAN+rVV10 single point with independent-particle optics (76 atoms, 32 k-points, 294 bands, k·p interpolation between the k-points): 1.8 min on 16 vCPUs (Intel Xeon).", "r²SCAN+rVV10 single point with independent-particle optics (76 atoms, 32 k-points, 1 k-point for the optics, 104 empty bands): 47 s on 16 vCPUs (Intel Xeon).", "Together these used 73 vCPU-minutes."]}}